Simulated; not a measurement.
{"formula": "PaPuP2", "space_group": "R-3m", "property": "electric field gradients and quadrupole couplings", "method": {"name": "r²SCAN", "program": "dft", "known_error": "In our tests on 74 crystals, none a known magnet or with a U, 83 quadrupole couplings lay typically 10% from the measured ones, but small ones can be far off, and in four salts with nearly degenerate d orbitals Fe's Mössbauer splittings were mostly 1.6 to 3 times too large."}, "notes": ["The gradients are for atoms at rest. Vzz is the tensor's principal value of largest size.", "Spin–orbit coupling is left out, which can move the gradients at and beside Pa and Pu. In our tests it moved some heavy elements' by next to nothing, and Bi's in Bi₂Se₃ by over half.", "The gradients are those of the magnetic state, whose order, uneven filling of the orbitals or slight distortion can give a site a gradient or an asymmetry that the structure's symmetry forbids. Where it makes a site's atoms differ, the largest is given.", "The remaining notes are on the crystal's structure and ground state.", "Few compounds of Pa have been made, so a missing competing phase is likelier than usual.", "A partly filled 5f shell has several states in r²SCAN, and a calculation can end in one that is up to 0.1 eV per atom above the lowest, with another gap and another ranking of the magnetic orders. In our tests, r²SCAN's volumes for metals with moments on plutonium ran from 6% too small to 10% too large.", "The ground state's moments on plutonium are the spins alone, without the orbital moments that spin–orbit coupling brings. The real moments on plutonium, and their order, may be quite different, and in many such metals they vanish.", "DFT can miss strong correlation in the 5f bands of protactinium and plutonium, so the real states at the Fermi level may be quite different.", "r²SCAN can give a metal moments that are too large, or that the real one lacks, and can choose the wrong order."], "caution": "The crystal's structure or ground state is in some doubt; see the notes after the results.", "structure": {"cell": {"a": 3.98, "c": 19.816}, "sites": [["Pa", "3a", 0, 0, 0], ["Pu", "3b", 0, 0, 0.5], ["P", "6c", 0, 0, 0.252]], "relaxed_in": "r²SCAN", "starting_structure": "a calculated one from the Alexandria database"}, "values": {"sites": {"Pa": {"Vzz_1e21_V_per_m2": null}, "Pu": {"Vzz_1e21_V_per_m2": null}, "P": {"Vzz_1e21_V_per_m2": 0.0}}}, "ground_state": {"method": "r²SCAN", "program": "dft", "energy_above_hull_meV_per_atom": 0, "magnetic_order": "ferromagnetic"}, "notes_on_the_results": {"notes": ["In 10²¹ V/m², Vzz comes out as +2.47 (asymmetry 0.00) at Pa and −11.5 (asymmetry 0.00) at Pu. That isn't given as a value, since the f shell may be partly filled, and this calculation can't be relied on for which of its orbitals are filled.", "At P, Vzz is under 0.005 in size, and is counted as zero.", "The remaining notes are on the crystal's structure and ground state.", "Spin–orbit coupling takes the ground state's density of states at the Fermi level from 0.68 to 0.84 per eV per atom. So large a change may come from a sharp peak, and is then unreliable."]}, "run_times": {"this_property": ["r²SCAN single point with electric field gradients, 2 runs (4 atoms, spin-polarised): 2.2 min (5,324 k-points) and 10 min (10,976 k-points) on 16 vCPUs (Intel Xeon)."]}}